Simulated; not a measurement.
{"formula": "Ce8FeS17", "space_group": "C2/m", "property": "relaxed structure and formation energy", "method": {"name": "r²SCAN", "program": "dft", "known_error": "On compounds other than oxides and halides in our tests, it missed measured formation enthalpies by 0.06 eV per atom and volumes by 1.6% on average. Its competing phases and elements may have used any of our builds. Put on one zero, their energies agreed within 0.13 meV per atom in nine of ten, but about one magnetic run in fifty ended in another state."}, "notes": ["A learned potential took the relaxation's first steps, and DFT finished it. No distortion of lower symmetry was looked for, except any that an order of spins or orbitals brings, so the crystal may be unstable against one.", "The hull is built from a list of measured and predicted phases of these elements, in the same method. Most of those were relaxed by a learned potential and then loosely by DFT, which in a few left the potential's cell as it was.", "In our tests the cohesive energies of 22 transition metals missed by 0.4 eV per atom on average, and a compound carries its elements' errors in proportion.", "A label such as Ce1 counts that element's sites, in the structure's order.", "Our list of phases has no other structure of this formula, so none was compared.", "r²SCAN leaves the 4f electron of trivalent Ce at the Fermi level, which can make an insulator a metal. A partly filled 4f shell has several states in r²SCAN, and a calculation can end in one that is up to 0.1 eV per atom above the lowest.", "Its gap is called direct or indirect in the zone of the magnetic cell, which is twice as large as the crystal's primitive cell and folds its bands.", "Beside the open 4f shell of trivalent Ce, Eu or Yb, the gap in r²SCAN usually opens at the 4f levels, and was 4 to 8 times too narrow in our tests on five oxides.", "r²SCAN can choose the wrong magnetic order, or give one to a crystal that really has none.", "The moment on Ce is the spin alone, without the orbital moment, which opposes the spin and is usually larger."], "caution": "Some of these results are doubtful; see the notes after them.", "structure": {"cell": {"a": 13.399, "b": 8.515, "c": 10.535, "beta": 101.08}, "sites": [["Ce", "4i", 0.2057, 0, 0.4554], ["Ce", "4i", 0.3174, 0, 0.9775], ["Ce", "8j", 0.0588, 0.2449, 0.7044], ["Fe", "2a", 0, 0, 0], ["S", "2c", 0, 0, 0.5], ["S", "4i", 0.0576, 0, 0.2248], ["S", "4i", 0.2093, 0, 0.7211], ["S", "4i", 0.302, 0, 0.2425], ["S", "4i", 0.4797, 0, 0.8326], ["S", "8j", 0.1272, 0.3034, 0.4674], ["S", "8j", 0.132, 0.1905, 0.9721]], "relaxed_in": "r²SCAN", "before_relaxation": {"source": "a guess, made by putting other elements into another crystal's structure, and relaxing or resizing it with learned potentials", "space_group": "C2/m", "cell": {"a": 13.34, "b": 8.471, "c": 10.443, "beta": 101.05}, "sites": [["Ce", "4i", 0.2052, 0, 0.4542], ["Ce", "4i", 0.3187, 0, 0.9763], ["Ce", "8j", 0.0581, 0.2443, 0.7055], ["Fe", "2a", 0, 0, 0], ["S", "2c", 0, 0, 0.5], ["S", "4i", 0.0551, 0, 0.2197], ["S", "4i", 0.2074, 0, 0.7212], ["S", "4i", 0.3027, 0, 0.2413], ["S", "4i", 0.4786, 0, 0.8313], ["S", "8j", 0.1273, 0.3034, 0.4681], ["S", "8j", 0.1285, 0.1869, 0.9751]]}}, "values": {"formation_energy_eV_per_atom": -1.925, "energy_above_hull_meV_per_atom": 39, "cohesive_energy_eV_per_atom": 5.26, "band_gap_eV": 0.12, "gap_is_direct": true, "least_direct_gap_eV": 0.12, "density_g_per_cm3": 4.85, "volume_Å3_per_atom": 22.68, "magnetic_order": "antiferromagnetic", "kind_of_order_is_decided_in_this_method": true, "net_moment_μB_per_formula_unit": 0.0, "dimensions_of_bonding": 3, "is_polar": false, "nearest_neighbours_Å": {"Fe–S": 2.35, "Ce–S": 2.75}, "neighbours": {"Ce1": "8 S at 2.79 to 2.88 Å", "Ce2 and Ce3": "8 S at 2.75 to 3.05 Å", "Fe": "6 S (2 at 2.35 and 4 at 2.46 Å) [FeS₆ octahedron, angles 83 to 97°]", "S1": "6 Ce (2 at 2.88 and 4 at 2.99 Å)", "S2 and S7": "1 Fe at 2.35 to 2.46 Å and 3 Ce at 2.75 to 2.96 Å", "S3, S4 and S6": "4 Ce at 2.79 to 2.88 Å", "S5": "4 Ce (2 at 2.87, 1 at 2.89 and 1 at 3.05 Å)"}, "shortest_distances_of_other_pairs_Å": {"Ce–Fe": 3.95}, "lowest_mixture_of_other_formulas": [{"formula": "Ce3S5", "space_group": "Pnma", "share_of_atoms": 0.692, "formation_energy_eV_per_atom": -2.314, "structure_is_by_analogy": true}, {"formula": "CeS3", "space_group": "P2_1/m", "share_of_atoms": 0.192, "formation_energy_eV_per_atom": -1.567, "structure_is_by_analogy": true}, {"formula": "FeS2", "space_group": "Pnnm", "share_of_atoms": 0.115, "formation_energy_eV_per_atom": -0.518, "structure_is_from": "the Materials Project"}], "energy_above_that_mixture_meV_per_atom": 39}, "notes_on_the_results": {"notes": ["Through its 8 S, Ce1 shares faces with 4 Ce, edges with 4 Ce, and corners with 5 Ce and 1 Fe. Through its 8 S, Ce2 shares faces with 2 Ce, edges with 5 Ce and 1 Fe, and corners with 4 Ce and 2 Fe. Through its 8 S, Ce3 shares faces with 5 Ce, edges with 3 Ce and 1 Fe, and corners with 3 Ce. Through its 6 S, Fe shares edges with 6 Ce, and corners with 6 Ce.", "The formation energy is relative to fcc Ce, ferromagnetic bcc Fe and orthorhombic S₈.", "The FeS₂ in the mixture lies 11 meV per atom below its usual form, which is in space group Pa-3 (COD 7700358).", "The relaxed crystal is itself among the listed phases, one built by analogy with a form of FeU₈S₁₇.", "In its magnetic order, a distortion shifts atoms by up to 0.02 Å, which is averaged out in the structure that is given."]}, "run_times": {"relaxation_and_ground_state": ["The learned potential PET-OMat, first guess at the structure, which DFT may not use (26 atoms): 12 s on 4 vCPUs (Intel Xeon).", "r²SCAN single point, 15 runs: from 8 s (26 atoms, 18 k-points, spin-polarised) to 6.5 min (52 atoms, 96 k-points, spin-polarised) on 16 vCPUs, summing to 25 min.", "r²SCAN relaxation, 2 runs (spin-polarised): 2.1 min (52 atoms, 24 k-points, 7 steps) and 2.6 min (26 atoms, 72 k-points, 5 steps) on 16 vCPUs (Intel Xeon).", "r²SCAN single point with band energies, 2 runs (52 atoms, 45 k-points, spin-polarised): 7.0 min (bands at 46 k-points) and 7.5 min (bands at 86 k-points) on 16 vCPUs (Intel Xeon).", "Together these used 12 vCPU-hours."]}}